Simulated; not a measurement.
{"subject": "A step of wet etching: the Si–C bond of Si(NH₂)₃–CH₂SiH₃, attacked in water by OH⁻, with 3 further water molecules", "context": "The cluster is a free molecule that stands for one site of SiCN, with no lattice to hold it. The etchant is met in TMAH, KOH and ammonia baths. Clusters and etchants are crossed systematically, so this needn't be a workable etch, and one step's rate isn't a film's etch rate.", "cluster_smiles": "N[Si:1](N)(N)[CH2:2][SiH3]", "etchant_smiles": "[OH-:3]", "numbered_atoms": "1 is the centre, 2 leaves it, and 3 or an atom like it attacks. Protons on N, O, S and halogens are free to move, so the names are of the starting forms.", "total_charge": -1, "method": {"search": "A learned potential (OrbMol-v2), with a correction for the solvent that we fitted to DFT, searched at random for the complexes, intermediates and saddles, with protons passing directly or by way of the other molecules. It kept only paths on which the named etchant breaks the named bond, though a water may bind the centre too, and which leave the cluster's other bonds whole. So an attack by another of the molecules, on another bond or on a capping group may be faster. Most of that search ran on a quicker network that we taught to copy the potential, which then refined the lowest. All structures are closed shells, so no path by way of radicals, or of the solid's own electrons and holes, was searched.", "structures_and_vibrations": "B3LYP-D4 in PySCF, in a C-PCM continuum of water with SMD's radii (but at least 2 Å for metals), then converged the lowest candidates, followed each saddle downhill to both its ends by relaxations in short steps, and gave the vibrations, by differences of its forces. Its basis is def2-SVP on H to F, and def2-TZVP on heavier atoms without the main groups' f functions, with diffuse functions on N, chalcogens and halogens. Every structure, vibration and energy here is from DFT or beyond. ", "energies": "Final energies are single points by PySCF, in the def2-TZVPD basis with density fitting, in SMD's continuum of water at 25 °C, with SMD18's radii for Br and I and at least 2 Å for each metal. Elements past Kr have def2's scalar-relativistic core potentials, and there is no other relativity, no spin–orbit coupling and no counterpoise correction. The second continuum is C-PCM, with 1.2 times the van der Waals radii (1.32 Å for H, and at least 2.4 Å for metals) and no surface tensions. The values in a vacuum are on the same structures. There most ions with two or more negative charges don't bind their last electrons, which only the basis holds in. CCSD(T) is a composite estimate of its basis limit in a vacuum, with ωB97M-V's solvation energy added: Hartree–Fock in quadruple zeta, MP2's correlation extrapolated from triple and quadruple zeta (both by PySCF), and Psi4's DLPNO-CCSD(T) less its local MP2 in triple zeta, with its normal cut-offs, but for a tight one on pairs and looser ones on triples. The bases are jun-cc-pV(n+d)Z for H, B to F and Al to Cl, cc-pwCVnZ for the d block, and aug-cc-pwCVnZ less its highest diffuse shell for the heavier p block, with core potentials from Cu on. The d block's outer cores and the heavier p block's d shells are correlated, and other cores are frozen. On 14 small reactions of ours, the local approximation was 0.014 eV (0.6% of their mean size) from canonical CCSD(T) on average, and at most 0.04 eV (3%), and bound every complex a little too weakly.", "charges_and_bond_orders": "Charges, Wiberg's bond orders (both in intrinsic atomic orbitals) and frontier levels are ωB97M-V's in SMD. Atoms are numbered by their lines in that point's own structure, and angles are in degrees.", "free_energies": "A free energy adds to each method's energy the zero-point and thermal terms of a rigid rotor and harmonic oscillator, with Grimme's free-rotor entropy for soft modes, at 1 mol/L. Each state is the lowest arrangement that was found for it, with no symmetry number or entropy of conformers, so values are for one bond. Changes of conformer and of hydrogen bonds, the moves of protons away from an intermediate's centre or within the reactants' and products' complexes, and a metal's uptake of water are all taken to be fast.", "barriers_and_rates": "The barrier is the largest rise in free energy along the path, from the separate reactants, their complex, or any intermediate that is reached before that rise's top. B3LYP-D4, with estimated thermal terms, judges which minima off the path are so reached. But where such a minimum seemed deep enough to raise the barrier, and its way in lay within about 30 kJ/mol of that top, ωB97M-V at 25 °C settles it for all methods. Every method's barrier is along the path that is lowest by ωB97M-V, which needn't be its own lowest. Rates are Eyring's, with no tunnelling or recrossing. The continuum is that of pure water at 25 °C at every temperature, which is a rough stand-in for a hot or concentrated bath, and its own entropy is counted in the energy. Bringing molecules together costs a gas's entropy here, so a barrier from the separate reactants probably grows too fast with temperature, by roughly 15 kJ/mol in 100 K, and these rates give no reliable activation energy."}, "known_errors": "These calculations missed their check against measurements, in every method. On 31 measured rates of molecules in water, ωB97M-V's barriers are 13 kJ/mol (17%) off on average, which is over a hundredfold in rate. It orders 49 of 53 clearly different pairs of molecules' rates rightly, but its differences are about as far off as the measured ones are large. Against 19 etch rates of Si, Ge and their compounds, each taken as one site's barrier, it's 27 kJ/mol (30%) off, and orders only 16 of 21 clear pairs rightly, so it doesn't predict selectivities. Its 22 activation energies are 30 kJ/mol (51%) too low on average. No molecule tested an oxidation, fluoride's attack on Si, or any bond of Si or Ge but Si–O, and nothing tested HfO₂, ZrO₂, a low-k film or any III–V compound but AlN. Water's own path also runs in such a bath, so a barrier above water's doesn't mean that this etchant slows the step. In our own tests, three new searches in place of the one, with an earlier and less thorough way of following them up, moved 102 barriers by 4 kJ/mol (6%) on average, 13 of them by over 10, and by at most 26. Converging and vibrating the structures again in a triple-zeta basis on every atom moved 21 smaller cases' barriers by 1.2 kJ/mol (1.4%) on average, and by at most 4. The forces leave out the grid's response. Adding it, on a finer grid, moved 34 structures' free energies by 0.3 kJ/mol on average (0.4% of a typical barrier), and by at most 3.", "separate_reactants": {"about": "The zero of every level is the cluster alone at 1 mol/L, and the etchant together with its waters at 1 mol/L, each in the continuum.", "cluster": {"centre": "Si2", "centre's_charge": 1.68, "centre's_neighbours": [{"atoms": "Si2–C5", "group": "CH₂(Si), which leaves", "length_ang": 1.873, "bond_order": 0.75, "charge": -1.12}, {"atoms": "Si2–N1", "group": "NH₂", "length_ang": 1.722, "bond_order": 0.82, "charge": -1.05, "hydrogen_bonds_accepted": 0, "angle_from_the_leaving_atom": 118}, {"atoms": "Si2–N3", "group": "NH₂", "length_ang": 1.729, "bond_order": 0.81, "charge": -1.05, "hydrogen_bonds_accepted": 0, "angle_from_the_leaving_atom": 106}, {"atoms": "Si2–N4", "group": "NH₂", "length_ang": 1.729, "bond_order": 0.8, "charge": -1.05, "hydrogen_bonds_accepted": 0, "angle_from_the_leaving_atom": 106}], "highest_filled_eV": -9.201, "lowest_empty_eV": 0.917}, "etchant_with_its_waters": {"molecules": "OH⁻ + 3 H₂O", "highest_filled_eV": -9.85}}, "mechanism": "associative: the centre takes a new group, and the bond breaks afterwards", "lowest_path_found": [{"point": "the reactants' complex", "molecules": "Si₂CH₁₁N₃ + OH⁻ + 3 H₂O", "free_energy_at_25_C_kJ_per_mol": {"ωB97M-V": 27.3, "PBE0-D3(BJ)": 23.8, "r²SCAN-D4": 22.2, "LC-ωPBE-D3(BJ)": 28.6, "ωB97M-V in C-PCM": 36.1}, "energy_without_thermal_terms_by_ωB97M-V_kJ_per_mol": -37.2, "centre": "Si2", "centre's_charge": 1.68, "centre's_neighbours": [{"atoms": "Si2–C5", "group": "CH₂(Si), which leaves", "length_ang": 1.867, "bond_order": 0.78, "charge": -1.11}, {"atoms": "Si2–N1", "group": "NH₂", "length_ang": 1.74, "bond_order": 0.77, "charge": -1.02, "hydrogen_bonds_accepted": 1, "angle_from_the_leaving_atom": 106}, {"atoms": "Si2–N3", "group": "NH₂", "length_ang": 1.722, "bond_order": 0.83, "charge": -1.04, "hydrogen_bonds_accepted": 0, "angle_from_the_leaving_atom": 107}, {"atoms": "Si2–N4", "group": "NH₂", "length_ang": 1.733, "bond_order": 0.79, "charge": -1.01, "hydrogen_bonds_accepted": 1, "angle_from_the_leaving_atom": 117}]}, {"point": "saddle 1", "what": "Between the two ends of its descents, Si2–O9 forms.", "unstable_mode_per_cm": "145i", "that_mode_mostly_changes": ["Si2–O9"], "free_energy_at_25_C_kJ_per_mol": {"ωB97M-V": 66.6, "PBE0-D3(BJ)": 70.5, "r²SCAN-D4": 64.0, "LC-ωPBE-D3(BJ)": 73.4, "ωB97M-V in C-PCM": 66.0}, "energy_without_thermal_terms_by_ωB97M-V_kJ_per_mol": -5.1, "centre": "Si2", "centre's_charge": 1.64, "centre's_neighbours": [{"atoms": "Si2–C5", "group": "CH₂(Si), which leaves", "length_ang": 1.889, "bond_order": 0.73, "charge": -1.09}, {"atoms": "Si2–N1", "group": "NH₂", "length_ang": 1.731, "bond_order": 0.8, "charge": -1.03, "hydrogen_bonds_accepted": 0, "angle_from_the_leaving_atom": 120}, {"atoms": "Si2–N3", "group": "NH₂", "length_ang": 1.761, "bond_order": 0.73, "charge": -1.0, "hydrogen_bonds_accepted": 1, "angle_from_the_leaving_atom": 115}, {"atoms": "Si2–N4", "group": "NH₂", "length_ang": 1.78, "bond_order": 0.73, "charge": -1.06, "hydrogen_bonds_accepted": 0, "angle_from_the_leaving_atom": 100}, {"atoms": "Si2–O9", "group": "OH", "length_ang": 2.378, "bond_order": 0.2, "charge": -0.89, "hydrogen_bonds_accepted": 2, "angle_from_the_leaving_atom": 84}]}, {"point": "intermediate 1", "what": "an adduct", "molecules": "Si₂CH₁₂N₃O⁻ + 3 H₂O", "free_energy_at_25_C_kJ_per_mol": {"ωB97M-V": 51.9, "PBE0-D3(BJ)": 49.3, "r²SCAN-D4": 42.7, "LC-ωPBE-D3(BJ)": 56.4, "ωB97M-V in C-PCM": 57.0}, "energy_without_thermal_terms_by_ωB97M-V_kJ_per_mol": -35.4, "centre": "Si2", "centre's_charge": 1.65, "centre's_neighbours": [{"atoms": "Si2–C5", "group": "CH₂(Si), which leaves", "length_ang": 1.918, "bond_order": 0.7, "charge": -1.09}, {"atoms": "Si2–N1", "group": "NH₂", "length_ang": 1.785, "bond_order": 0.72, "charge": -0.98, "hydrogen_bonds_accepted": 1, "angle_from_the_leaving_atom": 117}, {"atoms": "Si2–N3", "group": "NH₂", "length_ang": 1.782, "bond_order": 0.71, "charge": -0.99, "hydrogen_bonds_accepted": 1, "angle_from_the_leaving_atom": 119}, {"atoms": "Si2–N4", "group": "NH₂", "length_ang": 1.898, "bond_order": 0.55, "charge": -0.97, "hydrogen_bonds_accepted": 1, "angle_from_the_leaving_atom": 95}, {"atoms": "Si2–O7", "group": "OH", "length_ang": 1.826, "bond_order": 0.51, "charge": -0.99, "hydrogen_bonds_accepted": 0, "angle_from_the_leaving_atom": 93}]}, {"point": "saddle 2", "what": "Between the two ends of its descents, Si2–C5 breaks and H22 moves from O7 to C5.", "unstable_mode_per_cm": "224i", "that_mode_mostly_changes": ["C5–H22", "Si2–C5"], "free_energy_at_25_C_kJ_per_mol": {"ωB97M-V": 104.7, "PBE0-D3(BJ)": 103.9, "r²SCAN-D4": 98.6, "LC-ωPBE-D3(BJ)": 120.1, "ωB97M-V in C-PCM": 106.5}, "energy_without_thermal_terms_by_ωB97M-V_kJ_per_mol": 28.4, "centre": "Si2", "centre's_charge": 1.75, "centre's_neighbours": [{"atoms": "Si2–C5", "group": "CH₂(Si), which leaves", "length_ang": 2.78, "bond_order": 0.17, "charge": -1.22}, {"atoms": "Si2–N1", "group": "NH₂", "length_ang": 1.764, "bond_order": 0.73, "charge": -1.01, "hydrogen_bonds_accepted": 1, "angle_from_the_leaving_atom": 179}, {"atoms": "Si2–N3", "group": "NH₂", "length_ang": 1.746, "bond_order": 0.75, "charge": -0.99, "hydrogen_bonds_accepted": 1, "angle_from_the_leaving_atom": 80}, {"atoms": "Si2–N4", "group": "NH₂", "length_ang": 1.745, "bond_order": 0.75, "charge": -1.0, "hydrogen_bonds_accepted": 1, "angle_from_the_leaving_atom": 80}, {"atoms": "Si2–O7", "group": "OH", "length_ang": 1.676, "bond_order": 0.71, "charge": -0.94, "hydrogen_bonds_accepted": 0, "angle_from_the_leaving_atom": 76}], "other_changing_bonds": [{"atoms": "C5–H22", "length_ang": 2.096, "bond_order": 0.06}]}, {"point": "the products' complex", "molecules": "SiH₆N₃O⁻ + SiCH₆ + 3 H₂O", "free_energy_at_25_C_kJ_per_mol": {"ωB97M-V": -77.7, "PBE0-D3(BJ)": -71.6, "r²SCAN-D4": -83.4, "LC-ωPBE-D3(BJ)": -70.1, "ωB97M-V in C-PCM": -74.7}, "energy_without_thermal_terms_by_ωB97M-V_kJ_per_mol": -138.9, "centre": "Si2", "centre's_charge": 1.74, "centre's_neighbours": [{"atoms": "Si2–C5", "group": "CH₃(Si), which leaves", "length_ang": 4.173, "bond_order": 0, "charge": -0.88}, {"atoms": "Si2–N1", "group": "NH₂", "length_ang": 1.734, "bond_order": 0.78, "charge": -1.06, "hydrogen_bonds_accepted": 0}, {"atoms": "Si2–N3", "group": "NH₂", "length_ang": 1.761, "bond_order": 0.69, "charge": -1.02, "hydrogen_bonds_accepted": 1}, {"atoms": "Si2–N4", "group": "NH₂", "length_ang": 1.737, "bond_order": 0.77, "charge": -1.06, "hydrogen_bonds_accepted": 0}, {"atoms": "Si2–O8", "group": "O", "length_ang": 1.603, "bond_order": 0.92, "charge": -1.07, "hydrogen_bonds_accepted": 2}]}], "barrier": {"at_25_C_kJ_per_mol": {"ωB97M-V": 104.7, "PBE0-D3(BJ)": 103.9, "r²SCAN-D4": 98.6, "LC-ωPBE-D3(BJ)": 120.1, "ωB97M-V in C-PCM": 106.5}, "range_over_the_methods_kJ_per_mol": 21.5, "that_range_as_percent_of_ωB97M-V's_barrier": 21, "by_ωB97M-V_it_runs": "from the separate reactants to saddle 2", "its_parts_by_ωB97M-V_kJ_per_mol": {"energy_in_a_vacuum": -35.4, "the_continuum": 63.8, "zero_point_energy": 17.4, "thermal_enthalpy": -5.8, "minus_T_times_entropy": 64.7}, "the_same_rise_by_the_structures'_B3LYP-D4_kJ_per_mol": 125.7}, "rates": [{"celsius": 25, "barrier_by_ωB97M-V_kJ_per_mol": 104.7, "log10_of_the_rate_per_second_with_1_mol_per_L_of_etchant": {"ωB97M-V": -5.6, "PBE0-D3(BJ)": -5.4, "r²SCAN-D4": -4.5, "LC-ωPBE-D3(BJ)": -8.2, "ωB97M-V in C-PCM": -5.9}, "log10_of_the_dilute_rate_constant_from_the_separate_reactants_by_ωB97M-V_L_per_mol_s": -5.6}, {"celsius": 80, "barrier_by_ωB97M-V_kJ_per_mol": 116.4, "log10_of_the_rate_per_second_with_1_mol_per_L_of_etchant": {"ωB97M-V": -4.4, "PBE0-D3(BJ)": -4.2, "r²SCAN-D4": -3.4, "LC-ωPBE-D3(BJ)": -6.6, "ωB97M-V in C-PCM": -4.6}}], "net_reaction": {"about": "That bond's reaction with the neutral reagent, between separate molecules in the continuum with no explicit water, each at 1 mol/L but for water, which is pure. Against eight measured equilibria, ωB97M-V's net reactions are 28 kJ/mol (109%) too favourable for the four in which HF replaces a borate's OH, and 6 (47%) off on average for the rest.", "smiles": "N[Si](N)(N)C[SiH3] + O >> C[SiH3] + N[Si](N)(N)O", "free_energy_at_25_C_kJ_per_mol": {"ωB97M-V": -101.9, "PBE0-D3(BJ)": -94.9, "r²SCAN-D4": -105.5, "LC-ωPBE-D3(BJ)": -95.4, "CCSD(T)": -101.1, "ωB97M-V in C-PCM": -106.7}, "energy_without_thermal_terms_by_ωB97M-V_kJ_per_mol": -88.7}, "other_saddles_or_held_points": {"about": "These are the structures' own B3LYP-D4 energies, with no thermal terms, above the reactants' complex. None is on the paths above.", "list": [{"between": ["the products' complex", "an intermediate with the bond broken and a new group on the centre"], "is_a_saddle": true, "energy_kJ_per_mol": 54.1, "changing_bonds_ang": ["C–H 1.63", "O–H 1.10"]}, {"between": ["an adduct", "a side reaction's product"], "is_a_saddle": true, "energy_kJ_per_mol": 79.4, "changing_bonds_ang": ["N–Si 1.94", "N–H 1.36", "O–H 1.17"]}, {"between": ["an adduct", "an adduct"], "is_a_saddle": true, "energy_kJ_per_mol": 80.0, "changing_bonds_ang": ["O–H 1.24", "O–H 1.19"]}, {"between": ["intermediate 1", "an intermediate with the bond broken and a new group on the centre"], "is_a_saddle": true, "energy_kJ_per_mol": 104.2, "changing_bonds_ang": ["Si–C 3.10"]}]}, "starts_in_the_search": 8055, "series": ["Si(NH₂)₃ bound to SiH₃ through a bridge, in which what changes is the bridge", "Si(NH₂)₃–CH₂SiH₃ with each etchant"], "structures_ang": {"the separate cluster": ["N -0.856 1.865 0.237", "Si 0.164 0.522 0.582", "N 0.233 0.484 2.309", "N 1.589 0.833 -0.347", "C -0.424 -1.177 0.057", "Si -0.552 -1.475 -1.781", "H -0.961 2.188 -0.722", "H -1.723 1.988 0.754", "H 0.598 -0.347 2.770", "H 0.529 1.319 2.814", "H 2.253 0.076 -0.503", "H 2.091 1.709 -0.211", "H 0.251 -1.943 0.482", "H -1.416 -1.349 0.510", "H -1.287 -2.736 -2.080", "H -1.280 -0.370 -2.463", "H 0.791 -1.588 -2.408"], "the reactants' complex": ["N -1.042 0.135 -0.181", "Si -0.028 1.468 0.291", "N -0.468 2.433 1.647", "N 1.447 0.701 0.781", "C 0.060 2.597 -1.194", "Si 0.505 1.804 -2.827", "O 0.545 -2.025 -1.284", "O -2.258 -3.082 0.986", "O 0.327 -3.307 1.033", "O 0.814 -1.346 2.744", "H -1.851 0.359 -0.761", "H -1.342 -0.509 0.553", "H -0.525 2.005 2.571", "H -1.197 3.136 1.542", "H 2.173 1.298 1.174", "H 1.870 0.044 0.125", "H 0.803 3.385 -0.978", "H -0.913 3.107 -1.317", "H 1.749 0.998 -2.714", "H 0.732 2.832 -3.879", "H -0.580 0.907 -3.303", "H 0.008 -1.236 -1.040", "H 0.684 -4.197 1.163", "H -2.484 -2.983 0.050", "H 0.521 -2.575 -0.442", "H -1.245 -3.213 0.996", "H 1.038 -0.608 2.130", "H 0.656 -2.129 2.132"], "saddle 1": ["N 1.704 0.729 0.287", "Si -0.013 0.944 0.238", "N -0.772 0.923 -1.351", "N -0.006 2.681 0.626", "C -1.090 0.312 1.656", "Si -0.121 -0.309 3.117", "O 1.190 0.671 -3.347", "O 1.838 -1.802 -2.193", "O 0.130 -1.361 -0.327", "O -2.216 -2.260 -0.926", "H 2.138 -0.183 0.209", "H 2.263 1.379 0.832", "H -1.379 1.723 -1.527", "H -1.267 0.071 -1.608", "H -0.920 3.114 0.758", "H 0.532 3.280 -0.001", "H -1.732 1.140 2.009", "H -1.756 -0.497 1.318", "H -1.007 -0.737 4.238", "H 0.789 0.734 3.663", "H 0.715 -1.489 2.761", "H 0.496 0.860 -2.655", "H 1.510 -2.566 -2.689", "H 1.515 -0.214 -3.067", "H 0.440 -1.825 0.462", "H 1.148 -1.652 -1.438", "H -2.836 -1.757 -0.379", "H -1.291 -1.908 -0.661"], "intermediate 1": ["N -0.031 1.201 -1.507", "Si 0.610 0.203 -0.172", "N -0.133 0.084 1.443", "N -0.530 -1.204 -0.737", "C 2.240 -0.749 -0.512", "Si 2.771 -1.805 0.921", "O 1.483 1.659 0.500", "O -2.682 1.929 -1.024", "O -3.137 -0.771 -0.543", "O -2.108 2.047 1.746", "H 0.513 2.026 -1.753", "H -0.273 0.705 -2.365", "H 0.447 0.386 2.223", "H -0.595 -0.789 1.687", "H -0.366 -1.456 -1.716", "H -0.344 -2.066 -0.218", "H 3.069 -0.054 -0.733", "H 2.124 -1.411 -1.388", "H 3.043 -0.995 2.140", "H 1.731 -2.808 1.282", "H 4.019 -2.577 0.643", "H 2.155 1.987 -0.113", "H -3.015 1.011 -0.887", "H -1.707 1.762 -1.190", "H -2.104 -0.943 -0.596", "H -3.359 -0.864 0.395", "H -2.415 2.154 0.820", "H -1.406 1.339 1.654"], "saddle 2": ["N -1.915 1.739 -0.329", "Si -0.758 0.478 -0.757", "N -0.937 -0.576 0.624", "N 0.689 1.450 -0.837", "C 1.098 -1.482 -1.421", "Si 0.624 -3.229 -1.445", "O -1.323 -0.137 -2.210", "O -1.011 2.895 2.092", "O 1.681 1.973 1.740", "O 1.039 -0.611 2.572", "H -1.963 2.525 -0.980", "H -2.872 1.414 -0.184", "H -1.784 -0.406 1.170", "H -0.881 -1.571 0.413", "H 0.528 2.417 -1.128", "H 1.451 1.062 -1.388", "H 1.716 -1.195 -2.292", "H 1.644 -1.216 -0.499", "H 1.647 -4.340 -1.335", "H -0.120 -3.591 -2.697", "H -0.317 -3.550 -0.318", "H -0.645 -0.833 -2.388", "H -1.365 2.499 1.249", "H -0.063 2.644 2.080", "H 1.568 1.099 2.176", "H 1.387 1.785 0.805", "H 0.562 -0.658 3.414", "H 0.320 -0.584 1.871"], "the products' complex": ["N -3.139 0.212 0.945", "Si -1.418 0.007 0.912", "N -0.891 1.647 0.548", "N -1.050 -0.596 2.499", "C 2.751 0.115 0.782", "Si 2.747 0.416 -1.062", "O -1.656 2.050 -2.141", "O -0.756 -0.981 -0.163", "O -0.874 -0.597 -2.704", "O 0.797 -2.965 0.469", "H -3.587 0.688 0.164", "H -3.713 -0.576 1.240", "H 0.117 1.776 0.462", "H -1.245 2.372 1.174", "H -1.314 -0.038 3.309", "H -0.131 -1.006 2.650", "H 3.009 1.039 1.325", "H 3.487 -0.661 1.048", "H 4.087 0.872 -1.526", "H 1.762 1.466 -1.432", "H 2.405 -0.818 -1.816", "H -1.419 1.987 -1.175", "H -0.813 -0.753 -1.693", "H 1.759 -0.220 1.118", "H -1.396 1.164 -2.480", "H 0.040 -0.640 -3.020", "H 0.268 -3.763 0.327", "H 0.174 -2.196 0.239"]}, "run_times": ["search by a learned potential (OrbMol-v2) plus a model of solvation (28 atoms): 732 s on 32 vCPUs (AMD EPYC).", "convergence of saddles, with the descents to their ends, by B3LYP-D4 in C-PCM water, in PySCF, 8 runs (28 atoms): 311 to 841 s each on 8 vCPUs (AMD EPYC, Intel Xeon).", "relaxation of the lowest candidates by B3LYP-D4 in C-PCM water, in PySCF, 4 runs (28 atoms): 284 to 483 s each on 8 vCPUs (AMD EPYC, Intel Xeon).", "vibrations by B3LYP-D4 in C-PCM water, in PySCF, 6 runs (17 to 28 atoms): 126 to 756 s each on 16 vCPUs (AMD EPYC).", "def2-TZVPD single points in PySCF, in four functionals in SMD water, and in ωB97M-V also in C-PCM and a vacuum, 15 runs (3 to 28 atoms): 18 to 968 s each on 4 vCPUs (AMD EPYC, Intel Xeon).", "search by a learned potential (OrbMol-v2) plus a model of solvation, 3 runs (11 to 17 atoms): 99 to 298 s each on 16 vCPUs (AMD EPYC).", "relaxation of the lowest candidates by B3LYP-D4 in C-PCM water, in PySCF, 5 runs (3 to 17 atoms): 17 to 254 s each on 4 vCPUs (AMD EPYC, Intel Xeon).", "vibrations by B3LYP-D4 in C-PCM water, in PySCF, 4 runs (3 to 12 atoms): 7 to 191 s each on 4 vCPUs (AMD EPYC, Intel Xeon).", "search by a learned potential (OrbMol-v2) plus a model of solvation, 2 runs (3 to 8 atoms): 10 to 21 s each on 4 vCPUs (AMD EPYC, Intel Xeon)."]}